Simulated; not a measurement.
{"formula": "NiAgSb4", "space_group": "P2_1/c", "property": "plasma frequency and Fermi velocity", "method": {"name": "r²SCAN", "program": "The DFT code and BoltzTraP2 26.3.1", "known_error": "In our tests on 28 metals, its plasma frequencies missed the measured ones by 13% in the median and were mostly too high, most of all in the magnets Fe and FeSn, at 1.7 and 2.6 times the measured."}, "notes": ["BoltzTraP2 interpolated the bands from 1486 irreducible k-points. The sums over the Fermi surface are at 300 K, without spin–orbit coupling. The plasma frequency is Drude's, unscreened. All electrons are taken to have one mean free path λ, which isn't calculated. Correlations that make electrons heavier are left out."], "structure": {"cell": {"a": 6.552, "b": 6.498, "c": 6.496, "beta": 90.5}, "sites": [["Ni", "2a", 0, 0, 0], ["Ag", "2d", 0.5, 0, 0.5], ["Sb", "4e", 0.1086, 0.1377, 0.639], ["Sb", "4e", 0.3533, 0.6165, 0.6137]], "relaxed_in": "r²SCAN", "starting_structure": "a calculated one from the Alexandria database"}, "values": {"plasma_frequency_eV": 4.21, "rms_fermi_velocity_1e5_m_per_s": 5.4, "resistivity_times_mean_free_path_1e-16_ohm_m2": 15.9, "lowest_plasma_frequency_eV": 4.11, "highest_plasma_frequency_eV": 4.32, "resistivity_times_mean_free_path_along_best_axis_1e-16_ohm_m2": 15.3, "resistivity_times_mean_free_path_along_worst_axis_1e-16_ohm_m2": 16.7}, "ground_state": {"method": "r²SCAN", "program": "dft", "energy_above_hull_meV_per_atom": 100, "magnetic_order": "none"}, "notes_on_the_results": {"notes": ["The plasma frequency is 4.32 eV at 5° from a, 4.19 along b and 4.11 at 5° from the normal to the ab plane, with a root mean square of 4.21. On their own k-mesh, these sums have 0.54 states per eV and atom at the Fermi level.", "The resistivity times λ is 15.3 × 10⁻¹⁶ Ω m² at 14° from a, 15.8 along b and 16.7 at 14° from the normal to the ab plane, with a harmonic mean of 15.9."]}, "run_times": {"this_property": ["r²SCAN single point with band energies, 7 runs (12 atoms, 168 k-points): from 13 s (bands at 78 k-points) to 3.5 min (bands at 1,486 k-points) on 16 vCPUs, summing to 6.2 min.", "BoltzTraP2, band interpolation and Boltzmann transport, 4 runs (12 atoms): from 3 s (5 bands, 78 irreducible k-points) to 12 s (6 bands, 1,486 irreducible k-points) on 4 vCPUs (AMD EPYC), summing to 24 s.", "Together these used 1.7 vCPU-hours."]}}